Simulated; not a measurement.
{"formula": "Cs2PaCl6", "space_group": "Fm-3m", "property": "lattice thermal conductivity", "of": {"temperature_K": 300}, "method": {"name": "the phonons' Boltzmann equation with three-phonon, four-phonon and isotope scattering but none by spins, and wave-like tunnelling between branches, on forces from r²SCAN+rVV10", "program": "The DFT code, phono3py 4.13 and FourPhonon 1.3, with our own scripts for the force constants", "known_error": "In our tests near 300 K, some in PBEsol, crystals that were too anharmonic for this method or had imaginary modes came out at 0.3 to 4 times the measured value."}, "notes": ["The crystal is taken as perfectly ordered, and any mixing of its elements on one kind of site, as in a solid solution, would usually lower the conductivity, and greatly if their masses differ widely.", "The forces are those of the ferromagnetic state that was calculated, at 0 K. Heat that the spins carry is left out, and so is their scattering of phonons. That scattering would lower the lattice's part, above all where the spins are disordered. In our test at 300 K, MnF₂, MnO and MnTe, and NiO and Fe₂O₃ with a U, came out at 0.7 to 1.4 times their measured conductivities, but Cr₂O₃ at 3.4 times.", "Pa is taken as one isotope, and the defects that radioactive decay leaves in a real crystal, which lower its conductivity, are left out.", "Wavevectors q are in the reciprocal axes of the conventional cell.", "The vibrations are calculated without spin–orbit coupling, which can shift them with such heavy atoms.", "The remaining notes are on the crystal's structure and ground state.", "Few compounds of Pa have been made, so a missing competing phase is likelier than usual.", "A partly filled 5f shell has several states in r²SCAN, and a calculation can end in one that is up to 0.1 eV per atom above the lowest, with another gap and another ranking of the magnetic orders.", "r²SCAN puts the filled 5f levels of protactinium too high and the empty ones too low, so the real gap may be much wider than r²SCAN's, as it was by 1.5 to 2 eV in our tests of three dioxides.", "With spin–orbit coupling a gap in r²SCAN+rVV10 is usually too narrow, so it needn't be nearer the real one than the gap without.", "r²SCAN+rVV10 can choose the wrong magnetic order, or give one to a crystal that really has none."], "caution": "Some of these results are doubtful; see the notes after them.", "values": {"conductivity_W_per_m_K": null}, "structure": {"cell": {"a": 10.554}, "sites": [["Cs", "8c", 0.25, 0.25, 0.25], ["Pa", "4a", 0, 0, 0], ["Cl", "24e", 0.2502, 0, 0]], "relaxed_in": "r²SCAN+rVV10", "starting_structure": "a calculated one from the Alexandria database"}, "ground_state": {"method": "r²SCAN+rVV10", "program": "dft", "energy_above_hull_meV_per_atom": 11, "magnetic_order": "ferromagnetic", "kind_of_order_is_decided_in_this_method": false}, "notes_on_the_results": {"notes": ["The conductivity isn't settled, since at 300 K the calculated widths of its phonons are on average 9.9% of their frequencies, and we trust this perturbation theory only up to 8%. Without four-phonon scattering, whose calculated rates are unsure once they are so high, the mean width would be 6.5%. The fitted force constants give no imaginary phonon.", "The solution itself came to 0.41 W/(m K), as a mean over directions. That and the figures below may be far off, and count as no values. In our tests, crystals that were too anharmonic mostly came out at 0.4 to 0.9 times their measured conductivities, but CuI at 4 times. The force constants were fitted to the forces in 56 randomly displaced supercells, with Born charges found by perturbation theory with PBEsol+U, on the crystal as relaxed in that, with a U of 4 eV on Pa.", "The heat capacity is 1.22 MJ/(m³ K). In displacements as large as classical thermal motion's, the cubic forces are 23% of the harmonic ones. The strongest bonds set that figure, which says little of a loosely held atom. Over all the modes, most of which carry little heat, the phonons' widths are on average 9.9% of their frequencies, and would be 6.5% without four-phonon scattering. Four-phonon collisions make 21% of the scattering of those that carry the heat.", "Half of the heat is carried by phonons below 26 cm⁻¹, and nine tenths below 253, in a spectrum that reaches 308 and whose widest gap runs from 134 to 250. Half is carried by free paths of over 5.3 nm, in modes that hold 1.8% of the heat capacity. Half is carried by phonons that are faster than 1.2 km/s, and half by those that live longer than 3.8 ps. These medians follow whichever modes still carry the heat, so more scattering can raise them.", "By frequency, in steps of 50 cm⁻¹ from zero, the shares of the heat are 77, 9, 3, 0, 0 and 10%. By branch, counted from the lowest at each wavevector, the first 6 carry 23, 23, 29, 0, 0 and 2%, and the other 21 together 22%.", "These are the 8 modes with the largest shares of the heat on this mesh of 1,331 wavevectors, each with its number of equivalent wavevectors, its frequency, speed and lifetime, and their joint share: branch 3 at q = (1/11, 1/11, 1/11), ×8, 13 cm⁻¹, 2.5 km/s, 13 ps, 4.3%; branch 3 at q = (2/11, 0, 0), ×6, 13 cm⁻¹, 2.3 km/s, 22 ps, 4.2%; branch 3 at q = (3/11, 1/11, 1/11), ×24, 23 cm⁻¹, 2.3 km/s, 7.0 ps, 4.0%; branch 2 at q = (1/11, 1/11, 1/11), ×8, 6 cm⁻¹, 1.2 km/s, 32 ps, 2.5%; branch 1 at q = (1/11, 1/11, 1/11), ×8, 6 cm⁻¹, 1.2 km/s, 32 ps, 2.5%; branch 3 at q = (2/11, 2/11, 0), ×12, 20 cm⁻¹, 2.3 km/s, 7.0 ps, 2.3%; branch 1 at q = (3/11, 1/11, 1/11), ×24, 12 cm⁻¹, 1.4 km/s, 9.6 ps, 2.2%; branch 3 at q = (3/11, 3/11, 1/11), ×24, 30 cm⁻¹, 2.0 km/s, 4.3 ps, 1.9%. The modes nearest Γ also stand for the longer waves that the mesh misses, so their shares, and those of the lowest frequencies, depend on the mesh. The four-phonon rates are sampled at random, so the lifetime and share of a mode that is scattered mostly that way can be far off.", "It would be 23% higher without four-phonon scattering, 2% higher with one isotope of each element, and 2% lower by relaxation times, which treat every collision as resisting the flow. Tunnelling between modes gives 29% of it, or 0.12 W/(m K), which is left out of the shares of the heat above. Our own correction for the longest sound waves, which phono3py's mesh samples poorly, gives 6% of the conductivity. In grains of 100 nm, whose walls scatter every phonon, it is 0.38 W/(m K), or 93% as much. That includes 0.12 W/(m K) of tunnelling, which was calculated again with the walls' scattering added to the modes' widths. Of the heat in those grains, tunnelling aside, half is carried below 28 cm⁻¹ and nine tenths below 258, and the lowest three branches carry 73%. Tunnelling isn't calculated again for the mean values without four-phonon scattering and with one isotope of each element, but is held at 0.12 W/(m K).", "By the fitted force constants, the lowest optical mode at Γ is 41 cm⁻¹, with 100% of its kinetic energy on Cl; and the lowest mode of the waves that double the cell, at L, is 24 cm⁻¹, moving the atoms mostly across the wavevector, with 39% of its kinetic energy on Pa, 34% on Cs and 27% on Cl. Under 40 cm⁻¹ the fit can be off by tens of cm⁻¹, and can hide a weak instability. A mode can be low because its atoms are heavy, so these shares needn't show which atom is held most loosely.", "At 300 K its phonons are strongly damped. Heat then also shifts their frequencies, which is left out, and can change the value by a third or more.", "A separate calculation of its harmonic spectrum, by frozen waves, found no imaginary mode at its own wavevectors.", "The remaining notes are on the crystal's structure and ground state.", "The crystal lies 11 meV per atom above another structure of this formula, one built by analogy with a form of Cs₂UCl₆, in space group P-3m1.", "The ground state's moments on protactinium are the spins alone, without the orbital moments that spin–orbit coupling brings. The real moments on protactinium, and their order, may be quite different, or they may vanish.", "The magnetic order is undecided, since the lowest states are too close to rank with confidence. The spins lie 7.5 Å or more apart and hardly couple, so they would be paramagnetic at all but the lowest temperatures.", "The gap depends on the order: in r²SCAN+rVV10 and on the same k-points, another state, with opposed spins and no net moment, has a gap that is 0.05 eV wider."]}, "run_times": {"this_property": ["Drawing of randomly displaced supercells: 1 s on 4 vCPUs (Intel Xeon).", "r²SCAN+rVV10 single point, 60 runs (spin-polarised): from 8 s (27 atoms, 9 k-points) to 70 s (45 atoms, 12 k-points) on 16 vCPUs, summing to 29 min.", "PBEsol+U single point, 5 runs (9 atoms, spin-polarised): from 6 s (3×3×3 k-mesh) to 15 s (5×5×5 k-mesh) on 4 vCPUs (Intel Xeon), summing to 43 s.", "PBEsol+U search for the lowest filling of the orbitals, 2 runs (9 atoms, 2×2×2 k-mesh, spin-polarised, light settings): 6 s each on 4 vCPUs (Intel Xeon).", "PBEsol+U relaxation (9 atoms, 3×3×3 k-mesh, spin-polarised, 5 steps): 32 s on 4 vCPUs (Intel Xeon).", "PBEsol+U single point with band energies, 2 runs (9 atoms, 5×5×5 k-mesh, spin-polarised): 18 s (bands at 13 k-points) and 24 s (bands at 22 k-points) on 4 vCPUs (Intel Xeon).", "PBEsol+U DFPT permittivity and Born charges with their ground state (9 atoms, 3×3×3 k-mesh, 4×4×4 k-mesh for the field's response in a reduced basis, 8×8×8 k-mesh for the sum of the electric susceptibility, spin-polarised): 3.8 min on 4 vCPUs (Intel Xeon).", "phono3py and FourPhonon, phonon Boltzmann transport with three-phonon scattering and randomly sampled four-phonon processes, after a fit of force constants to given forces (9 atoms, 1,331 three-phonon q-points): 63 s on 16 vCPUs (AMD EPYC).", "Together these used 8.4 vCPU-hours."]}}